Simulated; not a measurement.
{"formula": "La3Au8Sn3", "space_group": "Immm", "property": "plasma frequency and Fermi velocity", "method": {"name": "r²SCAN", "program": "The DFT code and BoltzTraP2 26.3.1", "known_error": "In our tests on 28 metals, its plasma frequencies missed the measured ones by 13% in the median and were mostly too high, most of all in the magnets Fe and FeSn, at 1.7 and 2.6 times the measured."}, "notes": ["BoltzTraP2 interpolated the bands from 818 irreducible k-points. The sums over the Fermi surface are at 300 K, without spin–orbit coupling. The plasma frequency is Drude's, unscreened. All electrons are taken to have one mean free path λ, which isn't calculated. Correlations that make electrons heavier are left out."], "structure": {"cell": {"a": 4.644, "b": 10.083, "c": 13.838}, "sites": [["La", "2a", 0, 0, 0], ["La", "4i", 0, 0, 0.2999], ["Au", "8l", 0, 0.2849, 0.1381], ["Au", "8l", 0, 0.3662, 0.3344], ["Sn", "2d", 0.5, 0, 0.5], ["Sn", "4h", 0, 0.218, 0.5]], "relaxed_in": "r²SCAN", "starting_structure": "a calculated one from the Alexandria database"}, "values": {"plasma_frequency_eV": 3.2, "rms_fermi_velocity_1e5_m_per_s": 4.81, "resistivity_times_mean_free_path_1e-16_ohm_m2": 24.5, "lowest_plasma_frequency_eV": 2.89, "highest_plasma_frequency_eV": 3.73, "resistivity_times_mean_free_path_along_best_axis_1e-16_ohm_m2": 18.2, "resistivity_times_mean_free_path_along_worst_axis_1e-16_ohm_m2": 29.8}, "ground_state": {"method": "r²SCAN", "program": "dft", "energy_above_hull_meV_per_atom": 58, "magnetic_order": "none"}, "notes_on_the_results": {"notes": ["The plasma frequency is 3.73 eV along a, 2.92 along b and 2.89 along c, with a root mean square of 3.20. On their own k-mesh, these sums have 0.39 states per eV and atom at the Fermi level.", "The resistivity times λ is 18.2 × 10⁻¹⁶ Ω m² along a, 29.4 along c and 29.8 along b, with a harmonic mean of 24.5.", "The remaining notes are on the crystal's structure and ground state.", "Another structure of this formula, one from Alexandria in space group C2/m, lies 48 meV per atom below the crystal."]}, "run_times": {"this_property": ["r²SCAN single point with band energies, 7 runs (14 atoms, 135 k-points): from 14 s (bands at 54 k-points) to 72 s (bands at 320 k-points) on 16 vCPUs (Intel Xeon), summing to 5.7 min.", "BoltzTraP2, band interpolation and Boltzmann transport, 4 runs (14 atoms, 7 bands): from 3 s (54 irreducible k-points) to 6 s (818 irreducible k-points) on 4 vCPUs (AMD EPYC), summing to 15 s.", "Together these used 92 vCPU-minutes."]}}